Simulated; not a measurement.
{"formula": "CrSnRuO6", "space_group": "P4_2nm", "property": "electric field gradients and quadrupole couplings", "method": {"name": "r²SCAN+U (U = 1 eV on Cr)", "program": "dft", "known_error": "In our tests on 74 crystals, none a known magnet or with a U, 83 quadrupole couplings lay typically 10% from the measured ones, but small ones can be far off, and in four salts with nearly degenerate d orbitals Fe's Mössbauer splittings were mostly 1.6 to 3 times too large."}, "notes": ["The gradients are for atoms at rest. Vzz is the tensor's principal value of largest size. A coupling is the size of eQVzz/h, for the isotope's tabulated quadrupole moment Q (Stone, IAEA, INDC(NDS)-0833, 2021). A site's number counts its element's sites in the structure's order.", "Spin–orbit coupling is left out, which can move the gradients at and beside Sn. In our tests it moved some heavy elements' by next to nothing, and Bi's in Bi₂Se₃ by over half.", "The gradients are those of the magnetic state, whose order, uneven filling of the orbitals or slight distortion can give a site a gradient or an asymmetry that the structure's symmetry forbids. Where it makes a site's atoms differ, the largest is given. An NQR line leaves out the hyperfine field of that order, which would split it.", "The remaining notes are on the crystal's structure and ground state.", "The magnetic orders were compared without spin–orbit coupling, which is strong on Ru, and can change which is lowest.", "r²SCAN+U can choose the wrong magnetic order, or give one to a crystal that really has none."], "caution": "Some of these results are doubtful; see the notes after them.", "values": {"sites": {"Cr": {"Vzz_1e21_V_per_m2": -1.53, "asymmetry": 0.49, "isotope": "53Cr", "quadrupole_coupling_size_MHz": 5.54, "highest_NQR_line_MHz": 2.88}, "Sn": {"Vzz_1e21_V_per_m2": 4.36, "asymmetry": 0.96}, "Ru": {"Vzz_1e21_V_per_m2": 4.78, "asymmetry": 0.61, "isotope": "101Ru", "quadrupole_coupling_size_MHz": 53.1, "highest_NQR_line_MHz": 15.0}, "O1": {"Vzz_1e21_V_per_m2": -8.14, "asymmetry": 0.63, "Vzz_axis": "at right angles to c", "isotope": "17O", "quadrupole_coupling_size_MHz": 5.04, "highest_NQR_line_MHz": 1.42}, "O2": {"Vzz_1e21_V_per_m2": -8.53, "asymmetry": 0.29, "Vzz_axis": "at right angles to c", "isotope": "17O", "quadrupole_coupling_size_MHz": 5.28, "highest_NQR_line_MHz": 1.56}, "O3": {"Vzz_1e21_V_per_m2": -9.18, "asymmetry": 0.65, "Vzz_axis": "at right angles to c", "isotope": "17O", "quadrupole_coupling_size_MHz": 5.68, "highest_NQR_line_MHz": 1.59}}}, "structure": {"cell": {"a": 4.614, "c": 9.216}, "sites": [["Cr", "2a", 0, 0, 0], ["Sn", "2a", 0, 0, 0.3306], ["Ru", "2a", 0, 0, 0.6644], ["O", "4c", 0.1857, 0.1857, 0.8306], ["O", "4c", 0.1974, 0.1974, 0.506], ["O", "4c", 0.199, 0.199, 0.1598]], "relaxed_in": "r²SCAN+U (U = 1 eV on Cr)", "starting_structure": "a calculated one from the Alexandria database"}, "ground_state": {"method": "r²SCAN+U", "program": "dft", "energy_above_hull_meV_per_atom": 39, "magnetic_order": "ferrimagnetic"}, "notes_on_the_results": {"notes": ["By Löwdin's projections, O1's p orbital along the axis of Vzz holds 1.79 electrons, and the two across it 1.60 each on average; O2's p orbital along the axis of Vzz holds 1.78 electrons, and the two across it 1.59 each on average; O3's p orbital along the axis of Vzz holds 1.81 electrons, and the two across it 1.60 each on average. These counts move charge from anions to cations, so they compare only between sites with like neighbours, and to about 0.03 electron. In our tests such counts followed large changes of a gradient, but not always those of about 10%.", "Where the asymmetry is near 1, Vzz's sign and axis say little.", "The remaining notes are on the crystal's structure and ground state.", "The electrons with a U may settle in several states, and this is the lowest that a search found in this cell.", "The crystal has moments on Ru, which has no U, and in our tests on such compounds so narrow a gap in r²SCAN+U was typically a seventh of HSE06's."]}, "run_times": {"this_property": ["r²SCAN+U single point with electric field gradients, 2 runs (18 atoms, spin-polarised): 46 s (486 k-points) and 67 s (968 k-points) on 16 vCPUs (AMD EPYC).", "r²SCAN+U single point (18 atoms, 486 k-points, spin-polarised): 58 s on 16 vCPUs (AMD EPYC).", "Together these used 46 vCPU-minutes."]}}